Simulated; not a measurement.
{"formula": "BaNd2Mn2O7", "space_group": "I4/mmm", "property": "magnetic ground state among collinear orders", "method": {"name": "r²SCAN+U (U = 1.7 eV on Mn)", "program": "our DFT code", "known_error": "On oxides and halides with a U in our tests, it told rightly whether a magnet has a net moment or is an antiferromagnet in 158 of 184, missed measured ordered moments by 0.3 μB on average, and gave an order to 10 of 11 that really have none. Its competing phases and elements may have used one too. Put on one zero, their energies agreed within 0.13 meV per atom in nine of ten, but about one magnetic run in fifty ended in another state."}, "notes": ["The moments are spins alone, and a site's is that within a sphere whose radius is about 0.4 of its atom's shortest bond.", "The polarisation is averaged over about 0.1 eV.", "Nd is calculated as trivalent, with its 4f electrons held in the core, so their moment and levels are left out. Its PAW file is pslibrary's, regenerated with an added f projector that was set by agreement with VASP."], "caution": "Some of these results are doubtful; see the notes after them.", "values": {"magnetic_order_without_4f_moments": "ferromagnetic", "kind_of_order_is_decided_in_this_method": false, "net_moment_without_4f_moments_μB_per_formula_unit": 8.0, "magnetisation_without_4f_moments_T": 0.59, "site_moments_without_4f_moments_μB": {"Mn": 3.47}, "spin_polarisation_at_fermi_level_percent_without_4f_moments": 100, "whole_band_gap_of_the_insulating_spin_eV": 3.74, "list_of_orders": [{"order": "parallel spins", "energy_meV_per_magnetic_atom": 0}, {"order": "spins opposed in none of the Mn–Mn pairs at 3.91 Å, none at 4.08 Å and all at 6.76 Å", "energy_meV_per_magnetic_atom": 0.9}, {"order": "spins opposed in 1/4 of the Mn–Mn pairs at 3.91 Å, half at 4.08 Å and 3/4 at 6.76 Å", "energy_meV_per_magnetic_atom": 100}, {"order": "spins opposed in none of the Mn–Mn pairs at 3.91 Å, all at 4.08 Å and none at 6.76 Å", "energy_meV_per_magnetic_atom": 110}, {"order": "spins opposed in all of the Mn–Mn pairs at 3.91 Å, all at 4.08 Å and half at 6.76 Å", "energy_meV_per_magnetic_atom": 343}]}, "structure": {"cell": {"a": 3.91, "c": 20.527}, "sites": [["Ba", "2a", 0, 0, 0], ["Nd", "4e", 0, 0, 0.1819], ["Mn", "4e", 0, 0, 0.4005], ["O", "2b", 0, 0, 0.5], ["O", "4e", 0, 0, 0.2942], ["O", "8g", 0, 0.5, 0.1077]], "relaxed_in": "r²SCAN+U (U = 1.7 eV on Mn)", "starting_structure": "a calculated one from the Materials Project"}, "ground_state": {"method": "r²SCAN+U", "program": "our DFT code", "energy_above_hull_meV_per_atom": 6}, "notes_on_the_results": {"notes": ["By their coarse meshes of k-points, the list's energies can be several meV off.", "The magnetic order is undecided, since the lowest states are too close to rank with confidence. One of them has opposed spins and no net moment, and the values are for another. The pairs that O bridges at over 140° are Mn–O–Mn at 3.91 Å (170°) and 4.09 Å (180°).", "This is the lowest state found from nine collinear starts. The list's distances and energies, per Mn, are from rougher runs with fewer k-points, on the structure relaxed from parallel spins. With the two compared states relaxed and with the full k-points, the best other state lies 0.4 meV per Mn higher. The list leaves out further states, from +121 up.", "The Mn ions lie on a symmetry axis and, by a rough count from the net moment, may have their d level partly filled, and no run started from a Jahn–Teller distortion that alternates from ion to ion. So r²SCAN+U could have missed a gap that needs such a distortion, or an order of the orbitals or charges.", "The electrons with a U may settle in several states, and this is the lowest that a search found in this cell.", "It is a half-metal, with its gap in the minority spin.", "The crystal comes out as a metal with its U, which suits insulators: a U favours moments, and an order of charges or orbitals that would open a gap can be missed."]}}